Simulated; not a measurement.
{"formula": "Rb2OsCl6", "space_group": "I4/mmm", "property": "relaxed structure and formation energy", "method": {"name": "r²SCAN+rVV10", "program": "dft"}, "notes": ["A learned potential took the relaxation's first steps, and DFT finished it. No distortion of lower symmetry was looked for, except any that an order of spins or orbitals brings, so the crystal may be unstable against one.", "The values with spin–orbit coupling rest on a further run, with no atom moved and the spins started along c. All the others leave it out.", "The hull is built from a list of measured and predicted phases of these elements, in the same method. Most of those were relaxed by a learned potential and then loosely by DFT, which in a few left the potential's cell as it was.", "In our tests the cohesive energies of 22 transition metals missed by 0.4 eV per atom on average, and a compound carries its elements' errors in proportion.", "A label such as Cl1 counts that element's sites, in the structure's order.", "The formation energy is relative to bcc Rb, hcp Os and Cl₂ molecules.", "Its gap is called direct or indirect in the zone of the magnetic cell, which is twice as large as the crystal's primitive cell and folds its bands.", "Its two gaps alone don't show whether spin–orbit coupling has inverted the bands.", "Without a U, the gap in r²SCAN+rVV10 of a compound with moments on an open d shell can be several times too narrow.", "With spin–orbit coupling a gap in r²SCAN+rVV10 is usually too narrow, unless the bands are inverted, so it needn't be nearer the real one than the gap without.", "The magnetic orders were compared without spin–orbit coupling, which is strong on Os, and can change which is lowest.", "r²SCAN+rVV10 can choose the wrong magnetic order, or give one to a crystal that really has none."], "caution": "Some of these results are doubtful; see the notes after them.", "structure": {"cell": {"a": 7.098, "c": 9.418}, "sites": [["Rb", "4d", 0, 0.5, 0.25], ["Os", "2a", 0, 0, 0], ["Cl", "4e", 0, 0, 0.2451], ["Cl", "8h", 0.2349, 0.2349, 0]], "relaxed_in": "r²SCAN+rVV10", "before_relaxation": {"source": "a calculated one, made by putting other elements into a structure from the Materials Project or the Crystallography Open Database and relaxing it with the learned potential PET-OMat", "space_group": "Fm-3m", "cell": {"a": 10.161}, "sites": [["Rb", "8c", 0.25, 0.25, 0.25], ["Os", "4a", 0, 0, 0], ["Cl", "24e", 0.2317, 0, 0]]}}, "values": {"formation_energy_eV_per_atom": -1.515, "energy_above_hull_meV_per_atom": 0, "cohesive_energy_eV_per_atom": 3.53, "band_gap_eV": 0.34, "gap_is_direct": false, "least_direct_gap_eV": 0.38, "density_g_per_cm3": 4.02, "volume_Å3_per_atom": 26.36, "magnetic_order": "antiferromagnetic", "kind_of_order_is_decided_in_this_method": true, "net_moment_μB_per_formula_unit": 0.0, "formation_energy_with_spin_orbit_eV_per_atom": -1.515, "band_gap_with_spin_orbit_eV": 0.13, "dimensions_of_bonding": 3, "is_polar": false, "nearest_neighbours_Å": {"Os–Cl": 2.31, "Rb–Cl": 3.44}, "neighbours": {"Rb": "12 Cl (8 at 3.44 and 4 at 3.55 Å) [RbCl₁₂ cuboctahedron]", "Os": "6 Cl (2 at 2.31 and 4 at 2.36 Å) [OsCl₆ octahedron]", "Cl1": "1 Os at 2.31 Å and 4 Rb at 3.55 Å", "Cl2": "1 Os at 2.36 Å and 4 Rb at 3.44 Å"}, "lowest_mixture_of_other_formulas": [{"formula": "RbOsCl6", "space_group": "C2/c", "share_of_atoms": 0.444, "formation_energy_eV_per_atom": -1.171, "structure_is_by_analogy": true}, {"formula": "Rb3Os2Cl9", "space_group": "P6_3/mmc", "share_of_atoms": 0.389, "formation_energy_eV_per_atom": -1.402, "structure_is_by_analogy": true}, {"formula": "RbCl", "space_group": "Pm-3m", "share_of_atoms": 0.167, "formation_energy_eV_per_atom": -2.282, "structure_is_from": "the Materials Project"}], "energy_above_that_mixture_meV_per_atom": -69}, "notes_on_the_results": {"notes": ["The crystal's relaxation began in space group Fm-3m with 9 atoms in the primitive cell, and didn't keep that symmetry.", "The RbCl in the mixture lies 5 meV per atom below its usual form, which is in space group Fm-3m (COD 9009736).", "No other structure of this formula was found to lie lower.", "By the formula's charges, its Os has four 5d electrons, and in an octahedron spin–orbit coupling usually leaves such an ion with no moment (J = 0). So the real crystal may well have no moments on Os, and no order of them. In our tests K₂OsBr₆ and Ba₂YIrO₆ kept their moments even with the coupling, though both are really non-magnetic (Warzanowski et al., doi:10.1103/PhysRevB.108.125120, 2023; and Hammerath et al., arXiv:1707.06027, 2017)."], "on_the_method": {"known_error": "On compounds with a large volume per atom in our tests, it missed measured formation enthalpies by 0.06 eV per atom and volumes by 1.7% on average. Its competing phases and elements may have used any of our builds. Put on one zero, their energies agreed within 0.13 meV per atom in nine of ten, but about one magnetic run in fifty ended in another state."}}, "run_times": {"relaxation_and_ground_state": ["r²SCAN+rVV10 single point, 2 runs (9 atoms, spin-polarised): 37 s (5×5×5 k-mesh, light settings) and 40 s (4×4×4 k-mesh) on 4 vCPUs (Intel Xeon).", "r²SCAN+rVV10 relaxation, 4 runs (spin-polarised): from 11 s (9 atoms, 108 k-points, 6 steps) to 19 s (18 atoms, 36 k-points, 5 steps) on 16 vCPUs (Intel Xeon), summing to 54 s.", "r²SCAN+rVV10 single point, 7 runs (9 atoms): from 9 s (128 k-points, spin-polarised, light settings) to 26 s (5×5×5 k-mesh, spin-polarised, light settings) on 4 vCPUs (Intel Xeon), summing to 1.9 min.", "r²SCAN+rVV10 single point, 5 runs (18 atoms, spin-polarised): from 8 s (64 k-points, light settings) to 18 s (192 k-points) on 16 vCPUs (Intel Xeon), summing to 65 s.", "r²SCAN+rVV10 single point with band energies, 3 runs (18 atoms, spin-polarised): from 10 s (96 k-points, bands at 10 k-points) to 30 s (96 k-points, bands at 40 k-points) on 16 vCPUs, summing to 56 s.", "r²SCAN+rVV10+SOC single point with band energies, 2 runs (18 atoms, 36 k-points): 35 s (bands at 11 k-points) and 44 s (with a search for the band edges over many further k-points) on 16 vCPUs (Intel Xeon).", "Together these used 80 vCPU-minutes."]}}